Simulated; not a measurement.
{"step": "NH3* → NH2* + H*", "face": "tetragonal MoSi₂(112)", "about": "Part of a network of reactions for the thermal atomic layer deposition of MoSi2 on itself. The slab was cut from the crystal at rev-vdW-DF2's lattice (a = 3.215, c = 7.867 Å), and is 8.3 Å thick, with its lowest 57% of atoms held and Si outermost. In rev-vdW-DF2 it had the lowest surface energy of 19 endings of 9 low-index faces that aren't polar, each in its smallest cell, at chemical potentials midway between those of the film's equilibria with its two neighbouring solids. In rev-vdW-DF2's tests of this slab with Cl, CO and an adatom, a finer k-mesh than the energies' moved an energy of adsorption by up to 0.02 eV (1.8%), a wider cell (where the site was the same) by 0.03 eV (2.3%), and more held layers by 0.09 eV (7.4%), where the percentages are of those energies' mean size. Its outer atoms shift off their symmetric places, in patterns that lie within 0.02 eV a cell of one another. The film is taken to be this form of the crystal, though it may grow in another, or be amorphous.", "method": "Plane-wave PAW DFT in our DFT code. rev-vdW-DF2 made the structures and vibrations, from starts that learned potentials proposed, and r²SCAN+rVV10, optB88-vdW and RPBE are single points on those structures. optB88-vdW is close kin to rev-vdW-DF2, so their agreement shows little, and RPBE has no dispersion, so it binds large fragments too weakly. A star marks what is adsorbed. Each fragment is alone in its cell on a clean face, where a film that grows is crowded and rough. Energies are electronic, with no zero-point energy unless they say so. The slab is Mo24Si60, with its lowest 48 atoms held, in a cell of 1.24 nm² by 25 Å, with a dipole correction. Its k-mesh is 2×2 shifted for structures and 3×3 for energies, which are extrapolated from a Gaussian smearing of 0.2 eV. Each energy had a search for lower electronic states. rev-vdW-DF2's also tested for a magnet, and the other methods have spin only where it found one. Wavenumbers are with the slab held still, so by the reduced mass the stretch of a bond to one of its atoms is too low, by up to about half where that atom is much the lighter. Reactants and products are each at their lowest found, and apart, from runs that aren't among those timed here. Free molecules and solids were relaxed in rev-vdW-DF2 too, in cells and meshes of their own, and each method has one cutoff for them and the slab. Atoms count as bonded within 1.22 times the sum of their covalent radii plus 0.1 Å, and hollows of different stacking aren't told apart.", "search": "The learned potential PET-MAD began 18 scans and 40 guesses with the bonds half made, and refined the lowest, which it also tried at 24 other places. Another learned potential climbed from 32 copies of the lowest tops. DFT tried 2 of the lowest paths, and a lower one may exist. Moves between sites and conformers are taken to be faster than the step. One calculator jumped between all these structures, which is the likely cause of any warning on its trajectory's energy.", "known_errors": ["Against 15 barriers of small molecules on Ru, Rh, Ir and NiAl, derived from measurements (three are those of functionals that match molecular beams, one of them RPBE), the mean absolute error was 0.41 eV (46% of the mean size) in rev-vdW-DF2, 0.50 (55%) in r²SCAN+rVV10, 0.35 (39%) in optB88-vdW and 0.16 (18%) in RPBE. On average rev-vdW-DF2 put the 7 from the gas 0.56 eV (77%) too low, the 5 splittings on the surface 0.29 eV (31%) too low and the 3 recombinations 0.28 eV (22%) too high. In rev-vdW-DF2, 29 differences between them of over 0.2 eV (0.87 on average) were 58% off, and 86% had the right sign. So rev-vdW-DF2 missed our pass mark (0.2 eV and 25%, with differences under 50% off and 85% right in sign). RPBE met it. Trends between faces are barely tested. No measured case had a halogen, a precursor or a large ligand, or was on Mo or a silicide.", "A random 162 steps were searched again on PET-MAD alone, about three times as hard and from another seed. In rev-vdW-DF2 its top was over 0.1 eV lower (about 14% of a typical barrier) in 24, and that much higher in 11. Only 10 of the lower ones were converged saddles that lead to the products, and those were at most 0.5 eV lower.", "As a test of the program alone, VASP made r²SCAN+rVV10 single points on the same structures for 1099 steps of smaller fragments without spin. Its barriers differed from our DFT code's by a mean 0.004 eV (0.6% of their mean size), and by at most 0.03."], "outcome": "The top is a saddle that was converged on DFT's forces, with a negative curvature along its mode. DFT relaxations from its two sides gave the structures before and after it. Those could stop at 0.05 eV/Å, so either may be a shelf and no true minimum.", "top_above_the_reactants_eV": {"rev-vdW-DF2": 0.87, "r²SCAN+rVV10": 0.93, "optB88-vdW": 0.87, "RPBE": 0.96, "range": "0.09 eV, 10% of their mean size (0.06 eV without RPBE)"}, "top_above_the_free_molecule_eV": {"rev-vdW-DF2": -0.08, "r²SCAN+rVV10": -0.16, "optB88-vdW": -0.05, "RPBE": 0.37, "range": "0.53 eV, 321% of their mean size (0.11 eV without RPBE)", "signs": "differ, but only by RPBE's"}, "reaction_energy_eV": {"rev-vdW-DF2": -0.58, "r²SCAN+rVV10": -0.64, "optB88-vdW": -0.67, "RPBE": -0.58, "range": "0.09 eV, 15% of their mean size (0.09 eV without RPBE)", "signs": "agree"}, "rates": {"about": "By transition-state theory, at kT/h over the highest in free energy of the top and the two sides, with no tunnelling, diffusion or count of equivalent paths. Where two fragments meet, a constant is per site, and is to be multiplied by both coverages. The adsorbate's atoms vibrate harmonically on a rigid slab, with imaginary modes and those under 50 cm⁻¹ raised to that, which understates the entropy of what is loosely bound.", "°C": [200, 300, 400], "forward": {"rev-vdW-DF2_zero_point_change_to_the_top_eV": -0.21, "rev-vdW-DF2_prefactor_over_the_top_at_300_°C_per_s": "1.2e+12", "log10_rate_constant_per_s": {"rev-vdW-DF2": [5.0, 6.3, 7.2], "r²SCAN+rVV10": [4.4, 5.7, 6.7], "optB88-vdW": [5.0, 6.3, 7.2], "RPBE": [4.0, 5.5, 6.5], "range": [1.0, 0.8, 0.7], "range_without_RPBE": [0.6, 0.6, 0.5]}}, "backward": {"rev-vdW-DF2_zero_point_change_to_the_top_eV": -0.04, "rev-vdW-DF2_prefactor_over_the_top_at_300_°C_per_s": "1.9e+12", "log10_rate_constant_per_s": {"rev-vdW-DF2": [-2.7, -0.1, 1.8], "r²SCAN+rVV10": [-4.0, -1.2, 0.8], "optB88-vdW": [-3.7, -0.9, 1.1], "RPBE": [-3.7, -0.9, 1.1], "range": [1.3, 1.1, 1.0], "range_without_RPBE": [1.3, 1.1, 1.0]}}, "from_the_gas": {"about": "Of an ideal gas that is trapped at every collision, and then either leaves or takes this step, on 15 sites a nm².", "collisions_per_site_and_s_at_10_Pa": [20000.0, 18000.0, 16000.0], "log10_chance_per_collision": {"rev-vdW-DF2": [-1.5, -1.7, -1.9], "r²SCAN+rVV10": [-0.7, -1.0, -1.3], "optB88-vdW": [-1.8, -2.0, -2.1], "RPBE": [-6.2, -5.6, -5.2], "range": [5.5, 4.6, 3.9], "range_without_RPBE": [1.1, 1.0, 0.8]}}}, "in_rev-vdW-DF2": {"apart": {"NH3*": "N to 1 Si", "H*": "H to 1 Si", "NH2*": "N to 1 Si"}, "along_the_path": {"before": {"eV_against_the_top_on_the_structures_mesh": -0.87, "parting_N1–H3_Å": 1.03, "bonded": "N to 1 Si"}, "top": {"eV_against_the_top_on_the_structures_mesh": 0.0, "parting_N1–H3_Å": 1.47, "bonded": "N to 1 Si; H to 1 Si"}, "after": {"eV_against_the_top_on_the_structures_mesh": -0.88, "parting_N1–H3_Å": 3.1, "bonded": "N to 1 Si; H to 2 Si"}}, "at_the_top": {"bonds_to_the_slab_Å": {"N1–Si(s)": [1.83], "H3–Si(s)": [1.74]}, "own_bonds_Å": {"N1–H2": 1.02, "N1–H4": 1.02}, "bader_charge_e": -0.56, "bader_charges_e": {"N1": -1.34, "H2": 0.38, "H3": 0.02, "H4": 0.38}, "work_function_eV": {"clean": 4.58, "with_it": 4.05}, "largest_move_of_a_slab_atom_Å": 0.39, "wavenumbers_cm-1": "1193i 125 259 430 529 660 774 942 1057 1489 3350 3460", "structure_Å": "N1 0.00 0.00 1.69; H2 -0.43 -0.72 2.27; H3 -1.11 0.60 0.94; H4 0.55 0.65 2.25; Si(s) 0.67 -0.48 0.05; Si(s) -2.18 0.51 -0.44"}}, "notes": ["No barrier was sought between the gas and its adsorbed state."], "run_times": ["a search for a fragment's poses with the learned potential PET-MAD (88 atoms): 139 s on 16 vCPUs (AMD EPYC).", "a search for a step's saddles with the learned potential PET-MAD (88 atoms): 1,027 s on 16 vCPUs (AMD EPYC).", "rev-vdW-DF2 search for a saddle and its ends in our DFT code, with the learned potential PET-MAD choosing the steps (88 atoms): 684 s on 16 vCPUs (AMD EPYC).", "rev-vdW-DF2 relaxation of a slab in our DFT code (84 atoms): 23 s on 16 vCPUs (AMD EPYC).", "rev-vdW-DF2 single point on a slab in our DFT code, with a search for lower electronic states, 3 runs (84 to 88 atoms): 16 to 270 s each on 16 vCPUs (AMD EPYC).", "r²SCAN+rVV10 single point on a slab in our DFT code, with a search for lower electronic states, 2 runs (84 to 88 atoms): 92 to 144 s each on 16 vCPUs (AMD EPYC).", "optB88-vdW single point on a slab in our DFT code, with a search for lower electronic states, 2 runs (84 to 88 atoms): 29 to 51 s each on 16 vCPUs (AMD EPYC).", "RPBE single point on a slab in our DFT code, with a search for lower electronic states, 2 runs (84 to 88 atoms): 39 to 41 s each on 16 vCPUs (AMD EPYC).", "searches for saddles and their ends with a learned potential, and not DFT (88 atoms): 14 s on one shared H100.", "rev-vdW-DF2 force constants of an adsorbate by finite differences in our DFT code (88 atoms): 418 s on 16 vCPUs (AMD EPYC)."]}